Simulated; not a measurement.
{"formula": "SmIr2Si2", "space_group": "I4/mmm", "property": "dilute substitutional solute", "of": {"solute": "Ba"}, "method": {"name": "r²SCAN supercell, relaxed in a fixed cell and corrected for its strain", "program": "our DFT code", "known_error": "In pure non-magnetic metals, plain r²SCAN missed 22 measured heats of solution by 0.13 eV on average and up to 0.5, 32 changes of volume by 0.6 Å³ and up to 3.8, with transition metals' the worst, and 18 bindings with a vacancy by 0.07 eV and up to 0.2, and all three heats at saturation were 0.3 to 0.7 eV too high; no compound was checked."}, "notes": ["One atom of Ba took the place of one of Sm or Si or Ir in a supercell of 60 atoms that repeats every 10.0 Å, and the atoms were relaxed in the fixed cell. Each of three unlike sites was calculated.", "The values leave out spin–orbit coupling.", "The remaining notes are on the crystal's structure and ground state.", "Sm is calculated as trivalent, with its 4f electrons held in the core, so their moment and levels are left out. Its PAW file is pslibrary's, regenerated with an added f projector that was set by agreement with VASP.", "The ground state's values with spin–orbit coupling are our DFT code's without it, plus the changes that VASP finds in r²SCAN, since our DFT code can't add it with our PAW files that hold 4f electrons in the core."], "caution": "The crystal's structure or ground state is in some doubt; see the notes after the results.", "values": {"replaces": "Sm", "heat_of_solution_from_its_element_eV": -0.54, "chemical_potential_of_the_replaced_atom_for_that_heat_from_its_element_eV": -2.93, "heat_of_solution_at_saturation_eV": 1.32, "change_of_volume_Å3_per_solute_atom": 8.9}, "structure": {"cell": {"a": 4.084, "c": 10.049}, "sites": [["Sm", "2a", 0, 0, 0], ["Ir", "4d", 0, 0.5, 0.25], ["Si", "4e", 0, 0, 0.3759]], "relaxed_in": "r²SCAN", "starting_structure": "a calculated one from the Materials Project"}, "ground_state": {"method": "r²SCAN", "program": "our DFT code", "energy_above_hull_meV_per_atom": 0, "magnetic_order_without_4f_moments": "none"}, "notes_on_the_results": {"notes": ["Its heat of solution on Sm is −0.54 eV, counted from bcc Ba (space group Im-3m), so dissolving it gives off heat. That is for the growth of the host that favours the solute most, with a chemical potential, counted from the element at 0 K, of −2.93 eV for Sm, in equilibrium with solid IrSi from the Materials Project. The heat would be 5.23 eV on Si and 6.23 eV on Ir, in the growth that favours each. So those differences needn't be site preferences. The Ba prefers the site of Sm to that of Si by 6.42 eV where the host is grown poorest in Sm, the site of Sm to that of Si by 4.75 eV where it is poorest in Si, and the site of Sm to that of Si by 5.08 eV where it is poorest in Ir. At saturation the heat on Sm is 1.32 eV, with chemical potentials, counted from the elements at 0 K, of −0.25 eV for Ba and −1.32 eV for Sm, in equilibrium with solid BaIr₂Si₂ from the Materials Project. The higher the heat at saturation, the less dissolves.", "With the Ba on Sm, relaxing moves the nearest atoms: 8 Si by 0.03 Å outwards; 8 Ir by 0.05 Å outwards. The Ba stays on the site, and as nearest neighbours has 10 Si at 3.17 to 3.79 Å and 8 Ir at 3.28 Å. By the cell's stress and the host's bulk modulus, each atom of Ba would swell the crystal by 8.9 Å³, or 53% of a mean atom's volume. For the fixed cell's strain, 0.03 eV has been taken off its energy there. This state has no moments, and no run started with one on the solute.", "On Si the Ba would change the volume by +19.2 Å³, and has 1 Si at 2.71 Å, 4 Ir at 2.81 Å and 4 Sm at 3.14 Å. On Ir it would change the volume by +19.4 Å³, ends 0.66 Å off the site, and has 4 Si at 2.65 to 2.90 Å, 4 Ir at 2.98 to 3.02 Å and 2 Sm at 2.99 Å.", "No site between the atoms was calculated. Each cell was relaxed again after the Ba had been pushed 0.3 Å off its place, so that no symmetry could hold it. That lowered the cell's energy by 0.20 eV for the lone Ba on Ir, and the results above are for that form. A lower form may still have been missed. Zero-point motion and the entropy of vibrations are left out. The 4f electrons of Sm are held in the core, so their moments are left out, and their number can't change.", "The remaining notes are on the crystal's structure and ground state.", "Learned potentials relaxed some other structures of this formula and put them higher, and DFT didn't calculate them, so one may still be lower."]}, "run_times": {"this_property": ["Choice of a supercell: 2 s on 16 vCPUs (Intel Xeon).", "Our DFT code, r²SCAN single point (5 atoms, 1,728 k-points): 9 s on 4 vCPUs (Intel Xeon Platinum 8488C).", "Our DFT code, r²SCAN single point, 2 runs (5 atoms, 1,728 k-points): 17 to 18 s each on 4 vCPUs (Intel Xeon).", "Our DFT code, r²SCAN single point, 8 runs (60 atoms): from 41 s (16 k-points, spin-polarised) to 6.8 min (144 k-points) on 16 vCPUs (Intel Xeon), summing to 18 min.", "Our DFT code, r²SCAN relaxation in a fixed cell, 10 runs (60 atoms, 16 k-points): from 29 s to 1.9 min (both of those: 5 steps) on 16 vCPUs (Intel Xeon), summing to 11 min.", "Together these used 7.7 vCPU-hours.", "Its runs, timed or not, include those on the perfect crystal, but not any shared ones behind its elements' energies and its competing phases."]}}